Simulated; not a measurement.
{"material": "amorphous Sr₀.₉Si₀.₁O₁.₁ on 4H-SiC", "family": "amorphous insulators on GaN and silicon carbide", "design": {"channel": "4H-SiC", "host": "Sr", "guest": "Si", "share": 0.1, "nitrogen": 0}, "what": "one cell of amorphous Sr₀.₉Si₀.₁O₁.₁", "formula": "Sr44O54Si5", "method": "Quenched from the melt with the learned potential PET-MAD, which also gave the vibrations, and relaxed with its cell in r²SCAN (our DFT code). The gap with vibrations is from one snapshot, so its difference from the gap at rest is noisy. A gap is at Γ. It passes over one filled level for every 20 anions, and up to as many empty ones that are spread over fewer than ten atoms. Our DFT code is version 0.2.0, and VASP is version 6.6.1, in our patched build r10. PET-MAD gives forces in two ways, as the gradient of its energy and by a quicker direct prediction, which needn't agree with it. This cell was quenched with the gradient, and the glasses in the method's own check against measurements with the direct forces. The optical permittivity is from r²SCAN in VASP.", "check_against_measurements": {"summary": "Barriers for holes were compared with 18 photoemission values from three groups, mostly of simple oxides on GaN. A change of insulator within one group's values was 0.63 eV off, against 1.03 eV for predicting no change, but among the metal oxides alone it was hardly better than predicting no change. Barriers for electrons failed the same check (1.6 eV off, no better than no change), and oxynitrides, the interface's own dipole and the other properties are unchecked.", "properties": {"barrier for holes": {"bar": "missed, with an error in a change of 0.63 eV, where 0.5 was allowed and predicting no change gives 1.03", "least_change_taken_as_resolved": "0.65 eV"}}, "failed": {"barrier for electrons": "an error in a change of 1.63 eV, against a bar of 0.50 and 1.60 for predicting no change"}}, "known_limit": "Against 12 measured cases on GaN and SiC, ten of this method's conduction edges were within about 0.8 eV, as often high as low. MgO's was about 3 eV too low, and that of an oxide of Al and Ti 1.5 eV too high. So a change in the barrier for electrons between insulators was no better than predicting none.", "caveats": ["By our own rule, a cell is partly crystallised if its cations' strongest Bragg peak is over half a perfect crystal's. Glassy ones have 0.15 to 0.4 of it, and some lie between.", "The hybrid's gaps of these glasses can miss those of real films by about 2 eV either way. Silica's is 9.9 eV against a measured 8.9 (Afanas'ev and Stesmans, 2000), and MgO's barriers on GaN are 2.3 eV for holes and 0.1 for electrons, against a measured 1.2 and 2.8 (Supardan and colleagues, 2019)."], "quench_ps": 14.1, "partly_crystallised": false, "density_g_cm3": 4.254, "optical_permittivity_zz": 3.2, "gap_ev": {"r2scan": 2.83, "hse06": 3.783, "dielectric_dependent_pbe0": 5.038, "dielectric_dependent_pbe0_with_vibrations": 4.729}, "cations": {"Si": {"anions_around": 4.0, "median_bond_angstrom": 1.642}, "Sr": {"anions_around": 5.545, "median_bond_angstrom": 2.512}}, "largest_force_left_ev_angstrom": 0.052, "structure_from_learned_potential": {"lattice_angstrom": [[12.392, 0.0, 0.0], [0.0, 12.392, 0.0], [0.0, 0.0, 12.392]], "sites_fractional": [["Si", 0.1081, 0.1606, 0.4755], ["O", 0.2814, 0.3759, 0.9006], ["Sr", 0.8474, 0.2699, 0.0047], ["Sr", 0.2718, 0.5531, 0.4835], ["Sr", 0.4172, 0.6357, 0.9562], ["Sr", 0.9354, 0.692, 0.7183], ["O", 0.9758, 0.6228, 0.1295], ["O", 0.1465, 0.177, 0.7908], ["O", 0.5785, 0.2511, 0.4894], ["O", 0.4741, 0.4681, 0.843], ["O", 0.6127, 0.4983, 0.2557], ["O", 0.4704, 0.9899, 0.9499], ["Sr", 0.1677, 0.5258, 0.8331], ["Sr", 0.6081, 0.0658, 0.4272], ["Sr", 0.7854, 0.243, 0.5377], ["O", 0.8545, 0.0876, 0.6434], ["O", 0.4656, 0.2759, 0.241], ["Sr", 0.9196, 0.5776, 0.9535], ["O", 0.5724, 0.7355, 0.9883], ["Sr", 0.2843, 0.049, 0.6248], ["Si", 0.4086, 0.393, 0.9307], ["Si", 0.2579, 0.8169, 0.1824], ["Sr", 0.7586, 0.0815, 0.1696], ["O", 0.4152, 0.4636, 0.0478], ["O", 0.6654, 0.1781, 0.0336], ["O", 0.2479, 0.7399, 0.289], ["Sr", 0.497, 0.8711, 0.1177], ["O", 0.7101, 0.2203, 0.7295], ["O", 0.7855, 0.6426, 0.5793], ["Sr", 0.1448, 0.0573, 0.1745], ["Sr", 0.183, 0.8042, 0.9386], ["Sr", 0.5367, 0.3197, 0.6667], ["Sr", 0.0218, 0.4405, 0.4909], ["Sr", 0.5754, 0.1366, 0.8664], ["Sr", 0.9478, 0.807, 0.1637], ["Sr", 0.1092, 0.2519, 0.9665], ["O", 0.5855, 0.013, 0.2429], ["O", 0.0671, 0.6861, 0.8527], ["O", 0.0961, 0.0486, 0.5464], ["Sr", 0.6378, 0.61, 0.4184], ["Sr", 0.2511, 0.3112, 0.6899], ["O", 0.7867, 0.312, 0.1874], ["Sr", 0.4322, 0.5799, 0.2502], ["O", 0.2617, 0.1682, 0.0749], ["O", 0.0023, 0.834, 0.6008], ["Sr", 0.8478, 0.4992, 0.2176], ["Sr", 0.7146, 0.8375, 0.664], ["O", 0.3261, 0.9237, 0.2184], ["O", 0.8301, 0.4324, 0.548], ["O", 0.0012, 0.4261, 0.302], ["Sr", 0.6134, 0.3751, 0.0779], ["Sr", 0.1301, 0.8714, 0.4277], ["Sr", 0.3841, 0.3067, 0.4259], ["O", 0.4662, 0.2786, 0.9571], ["O", 0.8884, 0.1609, 0.8362], ["Sr", 0.6798, 0.6604, 0.135], ["Sr", 0.1861, 0.7818, 0.6743], ["Sr", 0.8947, 0.9989, 0.4756], ["O", 0.2949, 0.8731, 0.5422], ["O", 0.0913, 0.627, 0.448], ["O", 0.107, 0.1236, 0.3491], ["Sr", 0.4713, 0.1251, 0.123], ["Sr", 0.4126, 0.8159, 0.3976], ["O", 0.7817, 0.1368, 0.3714], ["O", 0.4429, 0.6374, 0.4603], ["Sr", 0.1184, 0.5718, 0.2558], ["Sr", 0.7096, 0.8757, 0.938], ["O", 0.0036, 0.4045, 0.9173], ["O", 0.5478, 0.7456, 0.265], ["Sr", 0.4312, 0.8584, 0.8043], ["O", 0.3107, 0.6906, 0.8052], ["Sr", 0.9492, 0.243, 0.2824], ["Si", 0.7927, 0.1192, 0.7551], ["O", 0.2272, 0.9351, 0.7932], ["Sr", 0.954, 0.3478, 0.7439], ["O", 0.7716, 0.8771, 0.117], ["Sr", 0.641, 0.3133, 0.3164], ["O", 0.288, 0.4605, 0.3142], ["O", 0.7887, 0.6714, 0.3078], ["O", 0.0033, 0.2392, 0.4969], ["Sr", 0.3075, 0.3392, 0.1582], ["O", 0.4132, 0.1627, 0.7256], ["O", 0.2246, 0.2146, 0.5107], ["Sr", 0.9182, 0.7131, 0.447], ["O", 0.1089, 0.448, 0.6706], ["O", 0.9875, 0.1643, 0.1022], ["O", 0.3208, 0.7498, 0.0852], ["O", 0.6413, 0.4982, 0.6397], ["Sr", 0.6676, 0.6041, 0.8447], ["O", 0.7236, 0.0148, 0.7973], ["O", 0.8314, 0.5131, 0.7455], ["Si", 0.7706, 0.5193, 0.6281], ["O", 0.1421, 0.8578, 0.1309], ["O", 0.3795, 0.4195, 0.5871], ["Sr", 0.7133, 0.8538, 0.3038], ["O", 0.9535, 0.8734, 0.3415], ["O", 0.7066, 0.9099, 0.488], ["O", 0.739, 0.5134, 0.0147], ["Sr", 0.3121, 0.1101, 0.8886], ["O", 0.5621, 0.7464, 0.7297], ["Sr", 0.464, 0.5931, 0.6589], ["Sr", 0.0314, 0.0352, 0.7365], ["O", 0.8016, 0.746, 0.8368]]}, "structure_after_r2scan": {"lattice_angstrom": [[12.281, -0.252, -0.189], [-0.252, 12.466, -0.212], [-0.189, -0.212, 12.403]], "sites_fractional": [["Si", 0.1162, 0.1592, 0.4736], ["O", 0.2842, 0.3913, 0.8979], ["Sr", 0.843, 0.2854, 0.016], ["Sr", 0.2791, 0.5409, 0.4824], ["Sr", 0.4019, 0.6317, 0.9511], ["Sr", 0.9057, 0.7085, 0.7324], ["O", 0.9806, 0.6167, 0.1405], ["O", 0.1576, 0.1641, 0.784], ["O", 0.5751, 0.2452, 0.4919], ["O", 0.4896, 0.4605, 0.851], ["O", 0.6243, 0.5054, 0.2669], ["O", 0.4698, 0.988, 0.9451], ["Sr", 0.1525, 0.5197, 0.8302], ["Sr", 0.5783, 0.0687, 0.4037], ["Sr", 0.7738, 0.217, 0.5388], ["O", 0.844, 0.0765, 0.6471], ["O", 0.4723, 0.275, 0.2438], ["Sr", 0.9214, 0.5736, 0.9615], ["O", 0.5636, 0.7279, 0.9846], ["Sr", 0.2896, 0.0488, 0.6301], ["Si", 0.4128, 0.3948, 0.9348], ["Si", 0.2466, 0.8182, 0.17], ["Sr", 0.7574, 0.0866, 0.1647], ["O", 0.4236, 0.4677, 0.0535], ["O", 0.663, 0.1895, 0.0343], ["O", 0.2315, 0.7397, 0.2713], ["Sr", 0.4889, 0.8675, 0.1126], ["O", 0.7249, 0.2216, 0.7434], ["O", 0.8163, 0.6079, 0.5567], ["Sr", 0.1271, 0.0601, 0.1625], ["Sr", 0.1789, 0.8142, 0.9234], ["Sr", 0.5403, 0.3236, 0.6698], ["Sr", 0.0077, 0.4572, 0.5134], ["Sr", 0.5762, 0.14, 0.8657], ["Sr", 0.9418, 0.8006, 0.1708], ["Sr", 0.0911, 0.2368, 0.9508], ["O", 0.579, 0.0142, 0.2224], ["O", 0.0733, 0.6897, 0.8213], ["O", 0.1035, 0.0452, 0.5392], ["Sr", 0.652, 0.6323, 0.421], ["Sr", 0.255, 0.3095, 0.6951], ["O", 0.7864, 0.314, 0.2059], ["Sr", 0.4412, 0.5744, 0.2516], ["O", 0.2469, 0.1649, 0.0634], ["O", 0.9144, 0.8538, 0.6059], ["Sr", 0.8424, 0.5078, 0.2285], ["Sr", 0.7141, 0.8844, 0.6412], ["O", 0.3156, 0.925, 0.2203], ["O", 0.8227, 0.3987, 0.5706], ["O", 0.9937, 0.4408, 0.3247], ["Sr", 0.6104, 0.3748, 0.0895], ["Sr", 0.1738, 0.9107, 0.3876], ["Sr", 0.3839, 0.3043, 0.4247], ["O", 0.4537, 0.2772, 0.9668], ["O", 0.9054, 0.1558, 0.8413], ["Sr", 0.683, 0.6687, 0.1295], ["Sr", 0.1918, 0.7628, 0.653], ["Sr", 0.9156, 0.0048, 0.4696], ["O", 0.3031, 0.8791, 0.5351], ["O", 0.1099, 0.6371, 0.4971], ["O", 0.1189, 0.1223, 0.3455], ["Sr", 0.4724, 0.1259, 0.1136], ["Sr", 0.4359, 0.8138, 0.4094], ["O", 0.773, 0.1057, 0.372], ["O", 0.4505, 0.6332, 0.4591], ["Sr", 0.1221, 0.5685, 0.2614], ["Sr", 0.7063, 0.8657, 0.9349], ["O", 0.0014, 0.4009, 0.9195], ["O", 0.549, 0.7452, 0.2555], ["Sr", 0.4433, 0.8541, 0.7939], ["O", 0.3293, 0.6872, 0.7785], ["Sr", 0.9551, 0.2539, 0.2908], ["Si", 0.7993, 0.1167, 0.7649], ["O", 0.2244, 0.9302, 0.7799], ["Sr", 0.9339, 0.3418, 0.746], ["O", 0.7673, 0.8819, 0.1203], ["Sr", 0.6444, 0.329, 0.333], ["O", 0.2883, 0.4537, 0.3073], ["O", 0.7982, 0.6974, 0.3053], ["O", 0.0071, 0.2281, 0.4918], ["Sr", 0.3118, 0.3328, 0.1494], ["O", 0.421, 0.1687, 0.7311], ["O", 0.2342, 0.2129, 0.5143], ["Sr", 0.9399, 0.7257, 0.452], ["O", 0.1008, 0.4215, 0.6784], ["O", 0.9772, 0.1733, 0.1079], ["O", 0.3099, 0.7576, 0.0704], ["O", 0.6431, 0.5026, 0.6365], ["Sr", 0.668, 0.5933, 0.8542], ["O", 0.7238, 0.0168, 0.8074], ["O", 0.8309, 0.5184, 0.75], ["Si", 0.7748, 0.5064, 0.6279], ["O", 0.1321, 0.8611, 0.1154], ["O", 0.3851, 0.4192, 0.588], ["Sr", 0.7074, 0.8709, 0.303], ["O", 0.9849, 0.8795, 0.3457], ["O", 0.6157, 0.8953, 0.4745], ["O", 0.7463, 0.502, 0.0263], ["Sr", 0.3126, 0.1059, 0.8872], ["O", 0.5964, 0.7583, 0.7339], ["Sr", 0.4767, 0.5996, 0.6558], ["Sr", 0.0333, 0.0256, 0.7252], ["O", 0.8166, 0.7236, 0.8989]]}, "run_times": ["r²SCAN and HSE06 on the channel's crystal in our DFT code (8 atoms): 8 s on 16 vCPUs (Intel Xeon).", "melt and quench of the insulator on the channel with PET-MAD, 10 runs (277 atoms): 716 to 1,211 s each on 16 vCPUs (AMD EPYC).", "r²SCAN relaxation of the stack in our DFT code, 10 runs (373 atoms): 279 to 687 s each on 16 vCPUs (AMD EPYC, Intel Xeon).", "melt, quench and vibrations of the glass with PET-MAD, on its energy's gradient, 6 runs (103 atoms): 3,104 to 3,856 s each on 4 vCPUs (AMD EPYC).", "r²SCAN relaxation of the glass in our DFT code, 6 runs (103 atoms): 113 to 494 s each on 16 vCPUs (AMD EPYC).", "levels of the glass in our DFT code, once with HSE06 and twice with dielectric-dependent PBE0, 6 runs (103 atoms): 228 to 914 s each on 16 vCPUs (AMD EPYC, Intel Xeon)."]}